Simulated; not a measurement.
{"formula": "NiIrB", "space_group": "F-43m", "property": "relaxed structure and formation energy", "method": {"name": "r²SCAN", "program": "our DFT code", "known_error": "On alloys and other crystals with few anions or none in our tests, it missed measured formation enthalpies by 0.05 eV per atom and volumes by 1.5% on average. Its competing phases and elements may have used any of our builds. Put on one zero, their energies agreed within 0.13 meV per atom in nine of ten, but about one magnetic run in fifty ended in another state."}, "notes": ["A learned potential took the relaxation's first steps, and DFT finished it. No distortion of lower symmetry was looked for, except any that an order of spins or orbitals brings, so the crystal may be unstable against one.", "The values with spin–orbit coupling rest on a further run, with no atom moved. All the others leave it out. In our tests on six compounds, our DFT code and VASP differed by 0.01 eV per atom on average in the coupling's effect on the formation energy.", "The hull is built from a list of measured and predicted phases of these elements, in the same method. Most of those were relaxed by a learned potential and then loosely by DFT, which in a few left the potential's cell as it was.", "In our tests the cohesive energies of 22 transition metals missed by 0.4 eV per atom on average, and a compound carries its elements' errors in proportion.", "The states at the Fermi level are averaged over about 0.1 eV.", "The formation energy is relative to ferromagnetic fcc Ni, fcc Ir and α-rhombohedral B."], "structure": {"cell": {"a": 5.065}, "sites": [["Ni", "4a", 0, 0, 0], ["Ir", "4b", 0.5, 0.5, 0.5], ["B", "4c", 0.25, 0.25, 0.25]], "relaxed_in": "r²SCAN", "before_relaxation": {"source": "a calculated one from the Alexandria database", "space_group": "F-43m", "cell": {"a": 5.106}, "sites": [["Ni", "4a", 0, 0, 0], ["Ir", "4b", 0.5, 0.5, 0.5], ["B", "4c", 0.25, 0.25, 0.25]]}}, "values": {"formation_energy_eV_per_atom": -0.243, "energy_above_hull_meV_per_atom": 2, "cohesive_energy_eV_per_atom": 6.23, "band_gap_eV": 0.0, "states_at_fermi_level_per_eV_per_atom": 0.59, "unenhanced_sommerfeld_coefficient_mJ_per_K2_per_mol_of_atoms": 1.4, "density_g_per_cm3": 13.38, "volume_Å3_per_atom": 10.83, "magnetic_order": "none", "formation_energy_with_spin_orbit_eV_per_atom": -0.232, "band_gap_with_spin_orbit_eV": 0.0, "states_at_fermi_level_with_spin_orbit_per_eV_per_atom": 0.6, "dimensions_of_bonding": 3, "is_polar": false, "nearest_neighbours_Å": {"Ir–B": 2.19, "Ni–B": 2.19}, "neighbours": {"Ni": "4 B at 2.19 Å and 6 Ir at 2.53 Å [NiB₄ tetrahedron]", "Ir": "4 B at 2.19 Å and 6 Ni at 2.53 Å [IrB₄ tetrahedron]", "B": "4 Ir at 2.19 Å and 4 Ni at 2.19 Å [BIr₄Ni₄ cube]"}, "shortest_distances_of_other_pairs_Å": {"Ni–Ni": 3.58, "Ir–Ir": 3.58}, "lowest_mixture_of_other_formulas": [{"formula": "Ir2B", "space_group": "P2_1/m", "share_of_atoms": 0.5, "formation_energy_eV_per_atom": -0.202, "structure_is_from": "our own calculations"}, {"formula": "Ni2B", "space_group": "I4/mcm", "share_of_atoms": 0.5, "formation_energy_eV_per_atom": -0.288, "structure_is_from": "the Materials Project"}], "energy_above_that_mixture_meV_per_atom": 2}, "notes_on_the_results": {"notes": ["Another structure of this formula, one built by analogy with a form of IrPdB, in space group Fdd2, lies 22 meV per atom above the crystal.", "No lower state came from starting with parallel or opposed spins."]}, "run_times": {"relaxation_and_ground_state": ["The learned potential PET-OMat, first guess at the structure, which DFT may not use (3 atoms): 8 s on 4 vCPUs (AMD EPYC).", "Our DFT code, r²SCAN single point, 8 runs: from 3 s (3 atoms, 10×10×10 k-mesh, light settings) to 12 s (6 atoms, 512 k-points, spin-polarised, light settings) on 4 vCPUs, summing to 54 s.", "Our DFT code, r²SCAN relaxation, 2 runs (3 atoms): 7 s (11×11×11 k-mesh, 5 steps) and 8 s (19×19×19 k-mesh, 2 steps) on 4 vCPUs (Intel Xeon).", "Our DFT code, r²SCAN single point with band energies (3 atoms, 11×11×11 k-mesh, bands at 199 k-points): 6 s on 4 vCPUs (Intel Xeon).", "Our DFT code, r²SCAN single point with density of states (3 atoms, 16×16×16 k-mesh): 9 s on 4 vCPUs (AMD EPYC).", "Our DFT code, r²SCAN+SOC single point with density of states (3 atoms, 16×16×16 k-mesh): 18 s on 4 vCPUs (AMD EPYC).", "Together these used 7.3 vCPU-minutes."]}}